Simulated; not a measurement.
{"formula": "K2MnSi3O8", "space_group": "P1", "property": "refractive index and optical absorption", "method": {"name": "r²SCAN+U by independent particles, moved to HSE06's gap, without excitons, local fields, phonons or spin–orbit coupling", "program": "dft", "known_error": "We have no test on magnets, and in our tests on 54 other crystals with direct gaps over 1.2 eV, it missed the refractive index measured below the gap by 3% on average."}, "notes": ["In a magnet one shift for all transitions is crude, and those within an ion's own shell, which colour many such crystals, are missing.", "The onsets share the error of HSE06's gap. We have no test on such salts of divalent manganese, and in our tests on ten ionic halides without moments, to which it gave 4 to 6 eV, HSE06 was 1.1 to 2.6 eV narrower than the measured band gap.", "The remaining notes are on the crystal's structure and ground state.", "In our tests on oxides of divalent Mn or Ni, the gap in r²SCAN with a U was mostly too narrow, by up to 1.8 eV.", "r²SCAN+U can choose the wrong magnetic order, or give one to a crystal that really has none."], "caution": "The crystal's structure or ground state is in some doubt; see the notes after the results.", "values": {"refractive_index_at_long_wavelengths": 1.56, "electronic_permittivity": 2.44, "refractive_index_at_589_nm": 1.58, "refractive_index_at_589_nm_by_polarisation": {"at 31° from b": 1.57, "at 36° from c": 1.58, "at 54° from c": 1.58}, "birefringence_at_long_wavelengths": 0.012, "birefringence_at_589_nm": 0.013, "abbe_number": 62, "onset_of_direct_absorption_at_1_per_μm_eV": 5.28, "onset_above_band_gap_eV": 1.23, "onset_of_direct_absorption_at_10_per_μm_eV": 7.68, "direct_absorption_at_589_nm_per_μm": 0, "efficiency_of_an_ideal_solar_cell_0.5_μm_thick_by_direct_absorption_percent": 0.0}, "structure": {"cell": {"a": 5.164, "b": 6.803, "c": 6.847, "alpha": 78.61, "beta": 68.37, "gamma": 68.12}, "sites": [["K", "1a", 0, 0, 0], ["K", "1a", 0.0672, 0.3796, 0.385], ["Mn", "1a", 0.7267, 0.5744, 0.961], ["Si", "1a", 0.3225, 0.7782, 0.4429], ["Si", "1a", 0.3914, 0.3961, 0.7782], ["Si", "1a", 0.6586, 0.983, 0.5867], ["O", "1a", 0.0048, 0.9703, 0.459], ["O", "1a", 0.1264, 0.3772, 0.9877], ["O", "1a", 0.2674, 0.6368, 0.6663], ["O", "1a", 0.4238, 0.643, 0.2493], ["O", "1a", 0.4593, 0.2345, 0.5978], ["O", "1a", 0.5623, 0.8925, 0.4255], ["O", "1a", 0.6088, 0.8672, 0.8142], ["O", "1a", 0.6983, 0.3598, 0.808]], "relaxed_in": "r²SCAN+U (U = 1.7 eV on Mn)", "starting_structure": "a guess, made by putting other elements into another crystal's structure, and relaxing or resizing it with learned potentials"}, "ground_state": {"method": "r²SCAN+U", "program": "dft", "energy_above_hull_meV_per_atom": 4, "magnetic_order": "ferromagnetic", "kind_of_order_is_decided_in_this_method": false}, "notes_on_the_results": {"notes": ["Every transition is moved up by 0.97 eV, which makes the least direct gap 4.04 eV, as in HSE06. That is also its band gap.", "The transition across r²SCAN+U's least direct gap, at Γ, is weak: its Kane energy 2|p|²/m is 0.14 eV, as a mean over polarisations. No transition at that point up to 3.0 eV higher has a mean Kane energy of 1 eV.", "Direct absorption that is under 1 per μm, but can still matter in a thick piece, begins at the least direct gap of 4.04 eV.", "Some polarisation reaches 1 per μm at 4.95 eV, and at 6.28 eV all of them do, a spread of 1.33 eV. The first polarisation lies at 56° from a and the last at 49° from b, 80° apart.", "Up to 11 eV, the mean ε₂, smoothed by 0.1 eV, has a peak of 1.7 at 8.8 eV.", "The remaining notes are on the crystal's structure and ground state.", "The magnetic order is undecided, since the lowest states are too close to rank with confidence.", "The gap depends on the order: in r²SCAN+U and on the same k-points, another state, with opposed spins and no net moment, has a gap that is 0.20 eV wider."]}, "run_times": {"this_property": ["HSE06 single point with band energies (14 atoms, 36 k-points, bands at 6 k-points, spin-polarised): 23 s on 16 vCPUs (AMD EPYC).", "r²SCAN+U single point with independent-particle optics (14 atoms, 240 k-points, 120-point k-mesh for the optics, 98 bands, k·p interpolation between the k-points, spin-polarised): 59 s on 16 vCPUs (Intel Xeon).", "r²SCAN+U single point with independent-particle optics (14 atoms, 240 k-points, 1 k-point for the optics, 28 empty bands, spin-polarised): 43 s on 16 vCPUs (AMD EPYC).", "Together these used 33 vCPU-minutes."]}}